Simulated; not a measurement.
{"formula": "RhSe2", "space_group": "Pa-3", "property": "relaxed structure and ground state", "method": {"name": "r²SCAN-L", "program": "VASP 6.6.1", "in_general": "The crystal is relaxed with density functional theory in VASP, a plane-wave PAW code, using r²SCAN-L, a meta-GGA functional that takes the density's Laplacian in place of the orbitals' kinetic energy, with spin. DFT starts from a learned potential's guess (PET-MAD or PET-OMat) where that lies near the starting structure, and from the starting structure too where the guess goes far. A few collinear magnetic orders are tried wherever a moment survives, and the relaxation keeps the starting symmetry unless such an order lowers it. All this is at 0 K, for perfectly ordered crystals, without zero-point energy, spin–orbit coupling, a Hubbard U or long-range dispersion forces. VASP gives the energies, forces and stresses, and our own optimiser moves the atoms and the cell, with the stress corrected for the finite cutoff. With moments it converges badly in VASP at these settings. In our tests on 16 small magnets a tenth of its runs failed, and only four crystals had a result after four or more hours on 16 CPUs. Four elements that it doesn't take here converged in it to energies that seem too low by over 0.1 eV per atom, and a compound could do the same.", "caveats": ["In our tests this functional took one or more elements, which it isn't run on, to energies that seem too low by over 0.1 eV per atom. A compound could do the same."]}, "structure": {"cell": {"a": 6.09}, "sites": [["Rh", "4a", 0, 0, 0], ["Se", "8c", 0.3777, 0.3777, 0.3777]], "relaxed_in": "r²SCAN-L", "starting_structure": "a calculated one from the Materials Project", "before_relaxation": {"space_group": "Pa-3", "cell": {"a": 6.05}, "sites": [["Rh", "4a", 0, 0, 0], ["Se", "8c", 0.3773, 0.3773, 0.3773]]}}, "values": {"volume_Å3_per_atom": 18.82, "density_g_per_cm3": 7.67, "formation_energy_eV_per_atom": -0.421, "band_gap_eV": 0.0, "magnetic_order": "none"}, "notes_on_the_results": {"notes": ["Relaxed RhSe₂: space group Pa-3, 12 atoms in the primitive cell, 18.82 Å³ per atom, 7.67 g/cm³", "Neighbours: Rh has 6 Se at 2.53 Å [RhSe₆ octahedron, angles 85 to 95°]. Se has 3 Rh at 2.53 Å and 1 Se at 2.58 Å.", "Formation energy: −0.421 eV per atom, from fcc Rh (space group Fm-3m) and trigonal Se (space group P3_121).", "Magnetism: no moments. No lower state came from starting with parallel spins.", "Band gap (r²SCAN-L): none, so it is a metal. The density of states at the Fermi level, averaged over about 0.1 eV, is 0.80 per eV per atom."]}, "run_times": {"this_calculation": ["VASP, r²SCAN-L single point, 4 runs (12 atoms): from 90 s (108 k-points, light settings) to 4.9 min (250 k-points) on 4 vCPUs (AMD EPYC), summing to 13 min.", "The learned potential PET-OMat, finite-difference Hessian to precondition DFT's relaxation (12 atoms): 8 s on 4 vCPUs (AMD EPYC).", "VASP, r²SCAN-L relaxation (12 atoms, 5×5×5 k-mesh, 3 steps): 2.9 min on 16 vCPUs (AMD EPYC).", "VASP, r²SCAN-L single point with band energies (12 atoms, 250 k-points, bands at 35 k-points): 2.7 min on 16 vCPUs (AMD EPYC).", "Together these used 2.3 vCPU-hours."]}}